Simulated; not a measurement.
{"series": "Capture at the (0/-1) level of Li_i in α-quartz SiO₂, alone and with a neighbouring defect", "what_changes": "the neighbour", "about": "These values are gathered from the members' own records, and the series may have further members that aren't given here. A pair of members is compared in the methods that have both. The methods disagree on it if two put it in opposite orders, each by more than any stated margin, and it's otherwise too close to tell if one is within that margin. Signs are counted likewise. A percentage is null where the mean size is within the margin. Agreement between methods doesn't show that they're right.", "quantities": [{"quantity": "the level above the valence band, in eV", "methods_and_checks": ["DFT, in supercells of 120 to 224 sites, with the screened hybrid HSE06, r²SCAN with 1/ε∞ of exact exchange (DD-r²SCAN), the middle-range hybrid HISS and plain r²SCAN. Each has its own band edges and its own curves, along the line between the two charges' minima. A small v is a vacancy. HSE06's levels passed their lab check, missing 55 measured ones, mostly in Si, Ge and GaN, by 0.13 eV on average (10% of the gap), while HISS's and r²SCAN's failed it. HSE06's differences within a host missed by 0.14 eV, nearly their own mean size, its only three in oxides were about 0.4 eV too shallow, and no gate oxide or silicon nitride was checked."], "members": [{"member": "Li_i", "note": "0 is never the stable charge. Its own record has further notes.", "DD-r²SCAN": 8.0, "HISS": 6.92, "r²SCAN": 5.26}, {"member": "v_Si–Li_i", "note": "Its own record has further notes.", "DD-r²SCAN": 4.48, "HISS": 3.33}, {"member": "C_O–Li_i", "note": "Its own record has further notes.", "DD-r²SCAN": 6.21, "HISS": 5.15, "r²SCAN": 3.52}, {"member": "C_Si–Li_i", "note": "Its own record has further notes. In C_Si–Li_i(0), C has left its site. In C_Si–Li_i(-1), C has left its site.", "DD-r²SCAN": 7.7, "HISS": 6.71, "r²SCAN": 4.88}, {"member": "Mg_Si–Li_i", "note": "Its own record has further notes.", "DD-r²SCAN": 3.86, "HISS": 2.7}, {"member": "S_O–Li_i", "note": "0 is never the stable charge. Its own record has further notes.", "DD-r²SCAN": 7.42, "HISS": 6.31, "r²SCAN": 4.66}, {"member": "Zr_Si–Li_i", "note": "Its own record has further notes.", "DD-r²SCAN": 8.47, "HISS": 7.3, "r²SCAN": 5.44}, {"member": "Hf_Si–Li_i", "note": "0 is never the stable charge. Its own record has further notes.", "DD-r²SCAN": 8.09, "HISS": 6.89, "r²SCAN": 5.15}]}, {"quantity": "the mean of the two charges' relaxation energies, in eV", "methods_and_checks": ["DFT, in supercells of 120 to 224 sites, with the screened hybrid HSE06, r²SCAN with 1/ε∞ of exact exchange (DD-r²SCAN), the middle-range hybrid HISS and plain r²SCAN. Each has its own band edges and its own curves, along the line between the two charges' minima. A small v is a vacancy. These missed their lab check: 20 in HSE06, mostly in GaN, were too large by 0.17 eV on average (53% of their mean), as an offset and not a factor, though changes within a host were good to 28%."], "members": [{"member": "Li_i", "note": "0 is never the stable charge. Its own record has further notes. r²SCAN's rests on an extended curve.", "DD-r²SCAN": 2.57, "HISS": 2.55, "r²SCAN": 2.2}, {"member": "v_Si–Li_i", "note": "Its own record has further notes.", "DD-r²SCAN": 1.54, "HISS": 1.51}, {"member": "C_O–Li_i", "note": "Its own record has further notes.", "DD-r²SCAN": 1.28, "HISS": 1.27, "r²SCAN": 1.18}, {"member": "C_Si–Li_i", "note": "Its own record has further notes. In C_Si–Li_i(0), C has left its site. In C_Si–Li_i(-1), C has left its site.", "DD-r²SCAN": 3.02, "HISS": 2.98, "r²SCAN": 2.54}, {"member": "Mg_Si–Li_i", "note": "Its own record has further notes.", "DD-r²SCAN": 1.58, "HISS": 1.53, "r²SCAN": 0.71}, {"member": "S_O–Li_i", "note": "0 is never the stable charge. Its own record has further notes.", "DD-r²SCAN": 2.11, "HISS": 2.21}, {"member": "Zr_Si–Li_i", "note": "Its own record has further notes. In r²SCAN the relaxation energy of Zr_Si–Li_i(-1) is from a calculated point that the curves leave out, where the carrier has partly spread.", "DD-r²SCAN": 3.31, "HISS": 3.28, "r²SCAN": 2.78}, {"member": "Hf_Si–Li_i", "note": "0 is never the stable charge. Its own record has further notes. In r²SCAN the relaxation energy of Hf_Si–Li_i(-1) is from a calculated point that the curves leave out, where the carrier has partly spread.", "DD-r²SCAN": 3.26, "HISS": 3.23, "r²SCAN": 2.77}]}, {"quantity": "the classical barrier to capturing an electron, in eV, where the level is in the gap and the curves give one under 2.5", "methods_and_checks": ["DFT, in supercells of 120 to 224 sites, with the screened hybrid HSE06, r²SCAN with 1/ε∞ of exact exchange (DD-r²SCAN), the middle-range hybrid HISS and plain r²SCAN. Each has its own band edges and its own curves, along the line between the two charges' minima. A small v is a vacancy. These missed their lab check: half of 16 in HSE06 were 0.12 to 2.3 eV where the measured activation energy is under 0.09, so a high one doesn't show that the real capture is slow."], "members": [{"member": "Li_i", "note": "0 is never the stable charge. Its own record has further notes. r²SCAN's rests on an extended curve.", "DD-r²SCAN": 0.05}, {"member": "v_Si–Li_i", "note": "Its own record has further notes."}, {"member": "C_O–Li_i", "note": "Its own record has further notes."}, {"member": "C_Si–Li_i", "note": "Its own record has further notes. In C_Si–Li_i(0), C has left its site. In C_Si–Li_i(-1), C has left its site.", "DD-r²SCAN": 0.04, "HISS": 0.02}, {"member": "Mg_Si–Li_i", "note": "Its own record has further notes. HSE06's is over 2.5."}, {"member": "S_O–Li_i", "note": "0 is never the stable charge. Its own record has further notes.", "r²SCAN": 0.01}, {"member": "Zr_Si–Li_i", "note": "Its own record has further notes. r²SCAN's rests on an extended curve."}, {"member": "Hf_Si–Li_i", "note": "0 is never the stable charge. Its own record has further notes. r²SCAN's rests on an extended curve.", "DD-r²SCAN": 0.03}]}, {"quantity": "the classical barrier to capturing a hole, in eV, where the level is in the gap and the curves give one under 2.5", "methods_and_checks": ["DFT, in supercells of 120 to 224 sites, with the screened hybrid HSE06, r²SCAN with 1/ε∞ of exact exchange (DD-r²SCAN), the middle-range hybrid HISS and plain r²SCAN. Each has its own band edges and its own curves, along the line between the two charges' minima. A small v is a vacancy. These missed their lab check: half of 16 in HSE06 were 0.12 to 2.3 eV where the measured activation energy is under 0.09, so a high one doesn't show that the real capture is slow."], "members": [{"member": "Li_i", "note": "0 is never the stable charge. Its own record has further notes. HSE06's is not found, as too few points count."}, {"member": "v_Si–Li_i", "note": "Its own record has further notes. HSE06's, DD-r²SCAN's and HISS's rest on an extended curve. In HSE06 the carrier moves to other atoms on the way to the valence band, and the curves follow it."}, {"member": "C_O–Li_i", "note": "Its own record has further notes. HSE06's and r²SCAN's rest on an extended curve."}, {"member": "C_Si–Li_i", "note": "Its own record has further notes. In C_Si–Li_i(0), C has left its site. In C_Si–Li_i(-1), C has left its site. HSE06's is not found, as too few points count."}, {"member": "Mg_Si–Li_i", "note": "Its own record has further notes. HSE06's is not found, as the level stops moving. DD-r²SCAN's, HISS's and r²SCAN's rest on an extended curve. In HSE06 the carrier moves to other atoms on the way to the valence band, and the curves follow it."}, {"member": "S_O–Li_i", "note": "0 is never the stable charge. Its own record has further notes. HSE06's is 1.9 to over 2.5, by where the extension begins. In HSE06 the range of the hole's barrier includes an extension from a point at which two orbitals seem to mix, which tends to be too high."}, {"member": "Zr_Si–Li_i", "note": "Its own record has further notes. HSE06's is not found, as too few points count."}, {"member": "Hf_Si–Li_i", "note": "0 is never the stable charge. Its own record has further notes. HSE06's is not found, as too few points count."}]}]}